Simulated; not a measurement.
{"formula": "Na3Sr2PdO6", "space_group": "C2/m", "property": "magnetic ground state among collinear orders", "method": {"name": "r²SCAN", "program": "dft", "known_error": "On oxides and halides that come out as metals without a U in our tests, it told rightly whether a magnet has a net moment or is an antiferromagnet in 25 of 44, and gave moments to 32 of 38 that have no magnetic order. Its competing phases and elements may have used any of our builds. Put on one zero, their energies agreed within 0.13 meV per atom in nine of ten, but about one magnetic run in fifty ended in another state."}, "notes": ["The moments are spins alone, and a site's is that within a sphere whose radius is about 0.4 of its atom's shortest bond.", "A label such as O1 counts that element's sites, in the structure's order.", "Without a U, r²SCAN can turn an insulating oxide or halide with moments into a metal.", "r²SCAN can give a metal moments that are too large, or that the real one lacks, and can choose the wrong order."], "caution": "Some of these results are doubtful; see the notes after them.", "structure": {"cell": {"a": 5.912, "b": 10.399, "c": 5.781, "beta": 109.28}, "sites": [["Na", "2a", 0, 0, 0], ["Na", "4g", 0, 0.3556, 0], ["Sr", "4h", 0, 0.1689, 0.5], ["Pd", "2d", 0, 0.5, 0.5], ["O", "4i", 0.285, 0, 0.7081], ["O", "8j", 0.2101, 0.362, 0.7222]], "relaxed_in": "r²SCAN", "starting_structure": "a calculated one from the Alexandria database"}, "values": {"magnetic_order": "ferromagnetic", "kind_of_order_is_decided_in_this_method": true, "net_moment_μB_per_formula_unit": 1.0, "magnetisation_T": 0.069, "site_moments_μB": {"Pd": 0.3, "O1": 0.13, "O2": 0.09}, "spin_polarisation_at_fermi_level_percent": -100, "whole_band_gap_of_the_insulating_spin_eV": 2.09, "list_of_orders": [{"order": "parallel spins", "energy_meV_per_magnetic_atom": 0}, {"order": "spins opposed in none of the Pd–Pd pairs at 5.78 Å, half at 5.91 Å and 1/4 at 5.98 Å", "energy_meV_per_magnetic_atom": 10.6}, {"order": "spins opposed in none of the Pd–Pd pairs at 5.78 Å, none at 5.91 Å and all at 5.98 Å", "energy_meV_per_magnetic_atom": 14.5}, {"order": "spins opposed in none of the Pd–Pd pairs at 5.78 Å, all at 5.91 Å and half at 5.98 Å", "energy_meV_per_magnetic_atom": 17.7}, {"order": "spins opposed in all of the Pd–Pd pairs at 5.78 Å, all at 5.91 Å and half at 5.98 Å", "energy_meV_per_magnetic_atom": 26}]}, "ground_state": {"method": "r²SCAN", "program": "dft", "energy_above_hull_meV_per_atom": 85}, "notes_on_the_results": {"notes": ["By their coarse meshes of k-points, the list's energies can be several meV off.", "The polarisation is averaged over about 0.1 eV, and is negative since it favours the minority spin.", "This is the lowest state found from eight collinear starts. The list's distances and energies, per Pd, are from rougher runs with fewer k-points, on the structure relaxed from parallel spins. With the two compared states relaxed and with the full k-points, the best other state of short period (spins opposed in none of the pairs at 5.78 Å, all at 5.91 Å and half at 5.98 Å) lies 10.0 meV per Pd higher. An order that turns over less often, as with two layers up and two down, or unevenly, as with one spin in four, lies closer to parallel spins, at +7.0 meV per Pd with the full k-points, but isn't counted as the best other state. The list leaves out further states, from +31 up.", "The ground state's Fermi level lies about 0.2 eV below a gap of about 1.7 eV, with 1 hole between them for every 12 atoms. It is a half-metal, with its gap in the majority spin."]}}